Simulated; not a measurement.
{"formula": "Mg6TiO8", "space_group": "Fm-3m", "property": "Seebeck coefficient against doping and temperature", "of": {"carriers": "electrons"}, "method": {"name": "Boltzmann equation at a constant relaxation time, on r²SCAN's bands with spin–orbit coupling", "program": "The DFT code and BoltzTraP2 26.3.1"}, "notes": ["BoltzTraP2 interpolated the bands from 68 k-points that symmetry leaves distinct, and misses further points near the edges by about 1 meV.", "Each mass is that of one parabolic band with as many electrons and the same conductivity or Seebeck coefficient.", "While one sign of carrier conducts, the coefficient depends on how the relaxation time changes with energy, and not on its length. The second set of values has scattering in proportion to the density of states, which in doped crystals missed measurements by more, nearly always falling short, and sometimes had the wrong sign.", "Doping only moves the Fermi level in the static crystal's bands, which is crude at 10²¹ per cm³. Phonon drag and polarons are left out, and whether the crystal can be so doped or so heated isn't calculated.", "The remaining notes are on the crystal's structure and ground state.", "In a wide-gap oxide of Ti, V, Nb, Ta, Mo or W, the gap in r²SCAN is typically 0 to 15% below the measured edge of absorption, by our tests."], "caution": "Some of these results are doubtful; see the notes after them.", "structure": {"cell": {"a": 8.427}, "sites": [["Mg", "24d", 0, 0.25, 0.25], ["Ti", "4a", 0, 0, 0], ["O", "8c", 0.25, 0.25, 0.25], ["O", "24e", 0.2319, 0, 0]], "relaxed_in": "r²SCAN", "starting_structure": "a calculated one, made by putting other elements into a structure from the Materials Project or the Crystallography Open Database and relaxing it with the learned potential PET-OMat"}, "values": {"net_doping_per_cm3": [1e+18, 1e+19, 1e+20, 1e+21], "seebeck_coefficient_microvolt_per_K": {"300 K": [-792, -594, -396, -200], "600 K": [-847, -649, -450, -252], "900 K": [-874, -676, -478, -278]}, "seebeck_coefficient_with_scattering_by_density_of_states_microvolt_per_K": {"300 K": [-750, -551, -354, -165], "600 K": [-821, -623, -424, -227], "900 K": [-857, -658, -460, -262]}, "conductivity_over_relaxation_time_1e18_per_ohm_m_s": {"300 K": [0.0063, 0.063, 0.63, 5.9], "600 K": [0.0043, 0.043, 0.42, 4.0], "900 K": [0.0031, 0.031, 0.31, 3.0]}, "fermi_level_above_the_conduction_band_bottom_eV": {"300 K": [-0.18, -0.12, -0.06, 0.0], "600 K": [-0.42, -0.3, -0.18, -0.06], "900 K": [-0.67, -0.49, -0.31, -0.13]}, "conductivity_mass_in_electron_masses": {"300 K": [4.4, 4.5, 4.5, 4.7], "600 K": [6.6, 6.6, 6.7, 7.0], "900 K": [9.1, 9.1, 9.2, 9.5]}, "seebeck_mass_in_electron_masses": {"300 K": [10, 10, 10, 9.6], "600 K": [7.7, 7.7, 7.7, 7.4], "900 K": [6.4, 6.4, 6.3, 6.2]}, "highest_power_factor_over_relaxation_time_1e10_W_per_m_K2_s": {"300 K": 24, "600 K": 26, "900 K": 23}, "doping_at_that_power_factor_per_cm3": {"300 K": 1e+21, "600 K": 1e+21, "900 K": 1e+21}, "seebeck_coefficient_at_that_power_factor_microvolt_per_K": {"300 K": -200, "600 K": -252, "900 K": -278}, "gap_of_these_bands_eV": 4.13}, "ground_state": {"method": "r²SCAN", "program": "dft", "energy_above_hull_meV_per_atom": 32, "magnetic_order": "none"}, "notes_on_the_results": {"notes": ["The bands have a gap of 4.13 eV, against a gap of 4.13 eV without spin–orbit coupling.", "Within 0.3 eV of their bottom, the conduction bands have minima at X (3 valleys), at Γ (one valley, 0.03 eV higher) and at Γ (one valley, 0.06 eV higher). Valleys with a barrier of under 15 meV between them count as one.", "The highest power factor is sought among the dopings of 10¹⁷ to 10²¹ per cm³ that give the coefficient the carriers' own sign, and leave the Fermi level within 0.5 eV of the gap. At 300, 600 and 900 K it is still rising at one of those limits."], "on_the_method": {"known_error": "In our only tests with gaps over 1 eV in r²SCAN, on three oxides and TiCoSb, whose gaps reach 2.2 eV, it fell short of all 14 measured coefficients, typically by a third."}}, "run_times": {"this_property": ["r²SCAN+SOC single point with band energies, 2 runs (15 atoms, 4×4×4 k-mesh): 8 s (bands at 20 k-points) and 17 s (bands at 84 k-points) on 16 vCPUs (AMD EPYC).", "BoltzTraP2, band interpolation and Boltzmann transport (15 atoms, 15 bands, 68 irreducible k-points): 8 s on 4 vCPUs (AMD EPYC).", "BoltzTraP2, band interpolation and search for valleys (15 atoms, 15 bands, 68 irreducible k-points): 3 s on 4 vCPUs (AMD EPYC).", "Together these used 7.4 vCPU-minutes."]}}